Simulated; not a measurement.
{"material": "amorphous Y₀.₇Si₀.₃O₁.₄₁N₀.₁₆ on GaN", "family": "amorphous insulators on GaN and silicon carbide", "design": {"channel": "GaN", "host": "Y", "guest": "Si", "share": 0.3, "nitrogen": 0.1}, "what": "one periodic stack of amorphous Y₀.₇Si₀.₃O₁.₄₁N₀.₁₆ and GaN(0001), with two interfaces", "formula": "Ga120Y30H18N128O68Si13", "method": "Quenched from the melt with the learned potential PET-MAD, and partly relaxed in r²SCAN with the channel's inner planes held. The barriers use this stack's line-up, HSE06 edges for the channel, and dielectric-dependent PBE0 edges for the vibrating glass. The channel is two mirrored halves, whose backs are capped with hydrogen and face each other across a gap.", "check_against_measurements": {"summary": "Barriers for holes were compared with 18 photoemission values from three groups, mostly of simple oxides on GaN. A change of insulator within one group's values was 0.63 eV off, against 1.03 eV for predicting no change, but among the metal oxides alone it was hardly better than predicting no change. Barriers for electrons failed the same check (1.6 eV off, no better than no change), and oxynitrides, the interface's own dipole and the other properties are unchecked.", "properties": {"barrier for holes": {"bar": "missed, with an error in a change of 0.63 eV, where 0.5 was allowed and predicting no change gives 1.03", "least_change_taken_as_resolved": "0.65 eV"}}, "failed": {"barrier for electrons": "an error in a change of 1.63 eV, against a bar of 0.50 and 1.60 for predicting no change"}}, "known_limit": "Against 12 measured cases on GaN and SiC, ten of this method's conduction edges were within about 0.8 eV, as often high as low. MgO's was about 3 eV too low, and that of an oxide of Al and Ti 1.5 eV too high. So a change in the barrier for electrons between insulators was no better than predicting none.", "caveats": ["By our own rule, a cell is partly crystallised if its cations' strongest Bragg peak is over half a perfect crystal's. Glassy ones have 0.15 to 0.4 of it, and some lie between.", "The hybrid's gaps of these glasses can miss those of real films by about 2 eV either way. Silica's is 9.9 eV against a measured 8.9 (Afanas'ev and Stesmans, 2000), and MgO's barriers on GaN are 2.3 eV for holes and 0.1 for electrons, against a measured 1.2 and 2.8 (Supardan and colleagues, 2019)."], "quench_ps": 13.8, "partly_crystallised": false, "strongest_bragg_peak_of_the_cations": 0.293, "barriers_ev": {"electrons": 2.002, "holes": 0.551}, "r2scan_gap_at_one_k_point_ev": 2.303, "largest_force_left_ev_angstrom": 0.045, "structure_from_learned_potential": {"lattice_angstrom": [[9.567, 5.524, 0.0], [-9.567, 5.524, 0.0], [0.0, 0.0, 46.758]], "sites_fractional": [["Ga", 0.0009, 0.5032, 0.6031], ["Ga", 0.1678, 0.8371, 0.5996], ["Ga", 0.9964, 0.0053, 0.6019], ["Ga", 0.1678, 0.335, 0.603], ["Ga", 0.3392, 0.6749, 0.6043], ["Ga", 0.3353, 0.1728, 0.598], ["Ga", 0.5101, 0.5044, 0.6036], ["Ga", 0.6675, 0.8341, 0.5966], ["Ga", 0.5007, 0.0021, 0.5961], ["Ga", 0.6664, 0.3335, 0.598], ["Ga", 0.8419, 0.6797, 0.5994], ["Ga", 0.8307, 0.1666, 0.5998], ["N", 0.1694, 0.6691, 0.5883], ["N", 0.3342, 0.0034, 0.5851], ["N", 0.1656, 0.1699, 0.5873], ["N", 0.3374, 0.5037, 0.5901], ["N", 0.4999, 0.8352, 0.5857], ["N", 0.5024, 0.3385, 0.5862], ["N", 0.67, 0.668, 0.5857], ["N", 0.8341, 0.0033, 0.585], ["N", 0.6671, 0.1692, 0.5846], ["N", 0.8346, 0.5043, 0.5874], ["N", 0.0073, 0.8461, 0.586], ["N", 0.001, 0.3353, 0.5883], ["Ga", 0.1673, 0.6665, 0.5457], ["Ga", 0.3327, 0.0001, 0.5437], ["Ga", 0.1654, 0.1669, 0.545], ["Ga", 0.3341, 0.5006, 0.5465], ["Ga", 0.499, 0.8324, 0.544], ["Ga", 0.5005, 0.3349, 0.5444], ["Ga", 0.6667, 0.6656, 0.5443], ["Ga", 0.8342, 0.0008, 0.544], ["Ga", 0.6674, 0.1672, 0.5434], ["Ga", 0.8345, 0.501, 0.545], ["Ga", 0.0012, 0.8357, 0.5444], ["Ga", 0.0007, 0.334, 0.5456], ["N", 0.0, 0.5, 0.5308], ["N", 0.1667, 0.8333, 0.5308], ["N", 0.0, 0.0, 0.5308], ["N", 0.1667, 0.3333, 0.5308], ["N", 0.3333, 0.6667, 0.5308], ["N", 0.3333, 0.1667, 0.5308], ["N", 0.5, 0.5, 0.5308], ["N", 0.6667, 0.8333, 0.5308], ["N", 0.5, 0.0, 0.5308], ["N", 0.6667, 0.3333, 0.5308], ["N", 0.8333, 0.6667, 0.5308], ["N", 0.8333, 0.1667, 0.5308], ["Ga", 0.0, 0.5, 0.489], ["Ga", 0.1667, 0.8333, 0.489], ["Ga", 0.0, 0.0, 0.489], ["Ga", 0.1667, 0.3333, 0.489], ["Ga", 0.3333, 0.6667, 0.489], ["Ga", 0.3333, 0.1667, 0.489], ["Ga", 0.5, 0.5, 0.489], ["Ga", 0.6667, 0.8333, 0.489], ["Ga", 0.5, 0.0, 0.489], ["Ga", 0.6667, 0.3333, 0.489], ["Ga", 0.8333, 0.6667, 0.489], ["Ga", 0.8333, 0.1667, 0.489], ["N", 0.1667, 0.6667, 0.4753], ["N", 0.3333, 1.0, 0.4753], ["N", 0.1667, 0.1667, 0.4753], ["N", 0.3333, 0.5, 0.4753], ["N", 0.5, 0.8333, 0.4753], ["N", 0.5, 0.3333, 0.4753], ["N", 0.6667, 0.6667, 0.4753], ["N", 0.8333, 1.0, 0.4753], ["N", 0.6667, 0.1667, 0.4753], ["N", 0.8333, 0.5, 0.4753], ["N", 0.0, 0.8333, 0.4753], ["N", 1.0, 0.3333, 0.4753], ["Ga", 0.1667, 0.6667, 0.4334], ["Ga", 0.3333, 1.0, 0.4334], ["Ga", 0.1667, 0.1667, 0.4334], ["Ga", 0.3333, 0.5, 0.4334], ["Ga", 0.5, 0.8333, 0.4334], ["Ga", 0.5, 0.3333, 0.4334], ["Ga", 0.6667, 0.6667, 0.4334], ["Ga", 0.8333, 1.0, 0.4334], ["Ga", 0.6667, 0.1667, 0.4334], ["Ga", 0.8333, 0.5, 0.4334], ["Ga", 0.0, 0.8333, 0.4334], ["Ga", 1.0, 0.3333, 0.4334], ["N", 0.0, 0.5, 0.4197], ["N", 0.1667, 0.8333, 0.4197], ["N", 0.0, 0.0, 0.4197], ["N", 0.1667, 0.3333, 0.4197], ["N", 0.3333, 0.6667, 0.4197], ["N", 0.3333, 0.1667, 0.4197], ["N", 0.5, 0.5, 0.4197], ["N", 0.6667, 0.8333, 0.4197], ["N", 0.5, 0.0, 0.4197], ["N", 0.6667, 0.3333, 0.4197], ["N", 0.8333, 0.6667, 0.4197], ["N", 0.8333, 0.1667, 0.4197], ["Ga", 0.0, 0.5, 0.3779], ["Ga", 0.1667, 0.8333, 0.3779], ["Ga", 0.0, 0.0, 0.3779], ["Ga", 0.1667, 0.3333, 0.3779], ["Ga", 0.3333, 0.6667, 0.3779], ["Ga", 0.3333, 0.1667, 0.3779], ["Ga", 0.5, 0.5, 0.3779], ["Ga", 0.6667, 0.8333, 0.3779], ["Ga", 0.5, 0.0, 0.3779], ["Ga", 0.6667, 0.3333, 0.3779], ["Ga", 0.8333, 0.6667, 0.3779], ["Ga", 0.8333, 0.1667, 0.3779], ["N", 0.1667, 0.6667, 0.3642], ["N", 0.3333, 1.0, 0.3642], ["N", 0.1667, 0.1667, 0.3642], ["N", 0.3333, 0.5, 0.3642], ["N", 0.5, 0.8333, 0.3642], ["N", 0.5, 0.3333, 0.3642], ["N", 0.6667, 0.6667, 0.3642], ["N", 0.8333, 1.0, 0.3642], ["N", 0.6667, 0.1667, 0.3642], ["N", 0.8333, 0.5, 0.3642], ["N", 0.0, 0.8333, 0.3642], ["N", 1.0, 0.3333, 0.3642], ["H", 0.3333, 1.0, 0.3424], ["H", 0.1667, 0.1667, 0.3424], ["H", 0.3333, 0.5, 0.3424], ["H", 0.5, 0.8333, 0.3424], ["H", 0.6667, 0.6667, 0.3424], ["H", 0.6667, 0.1667, 0.3424], ["H", 0.8333, 0.5, 0.3424], ["H", 0.0, 0.8333, 0.3424], ["H", 1.0, 0.3333, 0.3424], ["Ga", 0.9971, 0.5019, 0.9943], ["Ga", 0.17, 0.8384, 0.9995], ["Ga", 0.9892, 0.0227, 0.9984], ["Ga", 0.1669, 0.3374, 0.0068], ["Ga", 0.3327, 0.668, 0.9974], ["Ga", 0.3379, 0.1701, 0.9987], ["Ga", 0.5007, 0.5002, 0.0066], ["Ga", 0.6606, 0.8261, 0.0005], ["Ga", 0.5114, 0.0039, 0.0], ["Ga", 0.6716, 0.3408, 0.0011], ["Ga", 0.8348, 0.6723, 0.9981], ["Ga", 0.8456, 0.1672, 0.999], ["N", 0.1643, 0.6668, 0.0116], ["N", 0.3398, 0.0037, 0.0128], ["N", 0.1685, 0.1699, 0.0132], ["N", 0.3323, 0.505, 0.0151], ["N", 0.4961, 0.8303, 0.0136], ["N", 0.5016, 0.3315, 0.016], ["N", 0.6702, 0.6676, 0.0149], ["N", 0.8209, 0.9939, 0.016], ["N", 0.6783, 0.1746, 0.0124], ["N", 0.8393, 0.5082, 0.0129], ["N", 0.0025, 0.8491, 0.0104], ["N", 0.0015, 0.3408, 0.0138], ["Ga", 0.1659, 0.6657, 0.054], ["Ga", 0.3344, 0.0003, 0.0549], ["Ga", 0.167, 0.1651, 0.0559], ["Ga", 0.3335, 0.5023, 0.057], ["Ga", 0.4993, 0.8326, 0.0553], ["Ga", 0.5002, 0.3316, 0.0567], ["Ga", 0.6693, 0.6686, 0.0563], ["Ga", 0.8318, 0.999, 0.0565], ["Ga", 0.6685, 0.1677, 0.055], ["Ga", 0.8352, 0.5018, 0.0547], ["Ga", 0.0002, 0.8357, 0.0541], ["Ga", 0.998, 0.3348, 0.0558], ["N", 0.0, 0.5, 0.0692], ["N", 0.1667, 0.8333, 0.0692], ["N", 0.0, 0.0, 0.0692], ["N", 0.1667, 0.3333, 0.0692], ["N", 0.3333, 0.6667, 0.0692], ["N", 0.3333, 0.1667, 0.0692], ["N", 0.5, 0.5, 0.0692], ["N", 0.6667, 0.8333, 0.0692], ["N", 0.5, 0.0, 0.0692], ["N", 0.6667, 0.3333, 0.0692], ["N", 0.8333, 0.6667, 0.0692], ["N", 0.8333, 0.1667, 0.0692], ["Ga", 0.0, 0.5, 0.1111], ["Ga", 0.1667, 0.8333, 0.1111], ["Ga", 0.0, 0.0, 0.1111], ["Ga", 0.1667, 0.3333, 0.1111], ["Ga", 0.3333, 0.6667, 0.1111], ["Ga", 0.3333, 0.1667, 0.1111], ["Ga", 0.5, 0.5, 0.1111], ["Ga", 0.6667, 0.8333, 0.1111], ["Ga", 0.5, 0.0, 0.1111], ["Ga", 0.6667, 0.3333, 0.1111], ["Ga", 0.8333, 0.6667, 0.1111], ["Ga", 0.8333, 0.1667, 0.1111], ["N", 0.1667, 0.6667, 0.1248], ["N", 0.3333, 1.0, 0.1248], ["N", 0.1667, 0.1667, 0.1248], ["N", 0.3333, 0.5, 0.1248], ["N", 0.5, 0.8333, 0.1248], ["N", 0.5, 0.3333, 0.1248], ["N", 0.6667, 0.6667, 0.1248], ["N", 0.8333, 1.0, 0.1248], ["N", 0.6667, 0.1667, 0.1248], ["N", 0.8333, 0.5, 0.1248], ["N", 0.0, 0.8333, 0.1248], ["N", 1.0, 0.3333, 0.1248], ["Ga", 0.1667, 0.6667, 0.1666], ["Ga", 0.3333, 1.0, 0.1666], ["Ga", 0.1667, 0.1667, 0.1666], ["Ga", 0.3333, 0.5, 0.1666], ["Ga", 0.5, 0.8333, 0.1666], ["Ga", 0.5, 0.3333, 0.1666], ["Ga", 0.6667, 0.6667, 0.1666], ["Ga", 0.8333, 1.0, 0.1666], ["Ga", 0.6667, 0.1667, 0.1666], ["Ga", 0.8333, 0.5, 0.1666], ["Ga", 0.0, 0.8333, 0.1666], ["Ga", 1.0, 0.3333, 0.1666], ["N", 0.0, 0.5, 0.1803], ["N", 0.1667, 0.8333, 0.1803], ["N", 0.0, 0.0, 0.1803], ["N", 0.1667, 0.3333, 0.1803], ["N", 0.3333, 0.6667, 0.1803], ["N", 0.3333, 0.1667, 0.1803], ["N", 0.5, 0.5, 0.1803], ["N", 0.6667, 0.8333, 0.1803], ["N", 0.5, 0.0, 0.1803], ["N", 0.6667, 0.3333, 0.1803], ["N", 0.8333, 0.6667, 0.1803], ["N", 0.8333, 0.1667, 0.1803], ["Ga", 0.0, 0.5, 0.2222], ["Ga", 0.1667, 0.8333, 0.2222], ["Ga", 0.0, 0.0, 0.2222], ["Ga", 0.1667, 0.3333, 0.2222], ["Ga", 0.3333, 0.6667, 0.2222], ["Ga", 0.3333, 0.1667, 0.2222], ["Ga", 0.5, 0.5, 0.2222], ["Ga", 0.6667, 0.8333, 0.2222], ["Ga", 0.5, 0.0, 0.2222], ["Ga", 0.6667, 0.3333, 0.2222], ["Ga", 0.8333, 0.6667, 0.2222], ["Ga", 0.8333, 0.1667, 0.2222], ["N", 0.1667, 0.6667, 0.2359], ["N", 0.3333, 1.0, 0.2359], ["N", 0.1667, 0.1667, 0.2359], ["N", 0.3333, 0.5, 0.2359], ["N", 0.5, 0.8333, 0.2359], ["N", 0.5, 0.3333, 0.2359], ["N", 0.6667, 0.6667, 0.2359], ["N", 0.8333, 1.0, 0.2359], ["N", 0.6667, 0.1667, 0.2359], ["N", 0.8333, 0.5, 0.2359], ["N", 0.0, 0.8333, 0.2359], ["N", 1.0, 0.3333, 0.2359], ["H", 0.3333, 1.0, 0.2577], ["H", 0.1667, 0.1667, 0.2577], ["H", 0.3333, 0.5, 0.2577], ["H", 0.5, 0.8333, 0.2577], ["H", 0.6667, 0.6667, 0.2577], ["H", 0.6667, 0.1667, 0.2577], ["H", 0.8333, 0.5, 0.2577], ["H", 0.0, 0.8333, 0.2577], ["H", 1.0, 0.3333, 0.2577], ["Si", 0.1308, 0.7883, 0.815], ["O", 0.8777, 0.94, 0.9127], ["Y", 0.6832, 0.9044, 0.7965], ["Y", 0.3278, 0.537, 0.7362], ["O", 0.5599, 0.983, 0.773], ["O", 0.432, 0.8576, 0.7167], ["Si", 0.718, 0.283, 0.709], ["Si", 0.6749, 0.2221, 0.8923], ["Y", 0.3569, 0.1885, 0.707], ["O", 0.9888, 0.5014, 0.6418], ["O", 0.1987, 0.0168, 0.9118], ["O", 0.1153, 0.494, 0.8999], ["O", 0.3766, 0.7122, 0.6426], ["N", 0.0186, 0.7999, 0.8378], ["Y", 0.6559, 0.9764, 0.7242], ["O", 0.6749, 0.6789, 0.899], ["Y", 0.9762, 0.9074, 0.7681], ["O", 0.7787, 0.3714, 0.7964], ["O", 0.7979, 0.9417, 0.7529], ["O", 0.48, 0.4781, 0.9679], ["O", 0.2092, 0.8757, 0.6392], ["O", 0.8924, 0.7144, 0.6371], ["O", 0.5572, 0.5172, 0.6418], ["O", 0.6569, 0.3772, 0.962], ["O", 0.7823, 0.1959, 0.913], ["O", 0.3572, 0.6853, 0.7726], ["Y", 0.6853, 0.376, 0.8381], ["O", 0.1532, 0.3089, 0.6434], ["Y", 0.9989, 0.3093, 0.93], ["O", 0.2751, 0.5737, 0.691], ["O", 0.3436, 0.1638, 0.6375], ["Y", 0.0127, 0.8793, 0.9379], ["O", 0.5006, 0.7466, 0.8346], ["Y", 0.5433, 0.5865, 0.8588], ["O", 0.8201, 0.8025, 0.8025], ["Y", 0.1747, 0.6664, 0.9313], ["Y", 0.7211, 0.9968, 0.9389], ["O", 0.6684, 0.3025, 0.6385], ["Si", 0.6509, 0.1567, 0.6509], ["O", 0.7574, 0.3902, 0.8858], ["Y", 0.6105, 0.1978, 0.7732], ["O", 0.7364, 0.5972, 0.8395], ["O", 0.3022, 0.0896, 0.8575], ["Si", 0.7877, 0.9829, 0.6518], ["N", 0.9355, 0.1285, 0.9652], ["Si", 0.3744, 0.2227, 0.8356], ["O", 0.3798, 0.5663, 0.8911], ["O", 0.3421, 0.0091, 0.6831], ["O", 0.8797, 0.6047, 0.743], ["Si", 0.3386, 0.0262, 0.6492], ["N", 0.9831, 0.4807, 0.9536], ["O", 0.5288, 0.633, 0.7138], ["Si", 0.0193, 0.709, 0.7239], ["Si", 0.5027, 0.3553, 0.9527], ["Si", 0.7582, 0.8437, 0.8901], ["N", 0.4753, 0.3621, 0.8565], ["Y", 0.336, 0.8674, 0.7575], ["O", 0.0732, 0.4169, 0.7308], ["Y", 0.8194, 0.524, 0.9277], ["O", 0.6462, 0.8011, 0.9611], ["O", 0.0113, 0.7197, 0.9102], ["N", 0.3691, 0.1945, 0.9589], ["O", 0.2522, 0.2337, 0.8187], ["O", 0.0784, 0.1274, 0.7743], ["Si", 0.2172, 0.4491, 0.8834], ["Y", 0.0563, 0.4296, 0.6797], ["Y", 0.3233, 0.2501, 0.7732], ["O", 0.638, 0.8906, 0.8939], ["O", 0.603, 0.34, 0.7125], ["Y", 0.0485, 0.2293, 0.8157], ["O", 0.1102, 0.4054, 0.7892], ["Y", 0.6569, 0.556, 0.7309], ["O", 0.1411, 0.6954, 0.7399], ["O", 0.2698, 0.8166, 0.8355], ["O", 0.1929, 0.4339, 0.8491], ["Y", 0.0187, 0.2083, 0.7352], ["O", 0.0827, 0.6318, 0.803], ["N", 0.9571, 0.0209, 0.6429], ["O", 0.6315, 0.1399, 0.8616], ["O", 0.3317, 0.6462, 0.9577], ["O", 0.1539, 0.099, 0.6812], ["N", 0.7587, 0.2175, 0.7373], ["Y", 0.9687, 0.85, 0.6753], ["O", 0.5258, 0.1727, 0.9082], ["Y", 0.3813, 0.0141, 0.9375], ["O", 0.1686, 0.8906, 0.7873], ["Y", 0.1657, 0.8764, 0.8757], ["O", 0.9963, 0.2077, 0.6873], ["Y", 0.9724, 0.4755, 0.7672], ["O", 0.491, 0.0327, 0.6382], ["O", 0.4799, 0.4599, 0.7616], ["Y", 0.5308, 0.664, 0.6681], ["O", 0.8296, 0.0885, 0.8147], ["O", 0.4786, 0.2204, 0.8102], ["O", 0.2495, 0.2872, 0.7299], ["O", 0.3312, 0.8491, 0.8992], ["O", 0.1793, 0.3034, 0.9004], ["Si", 0.0766, 0.1657, 0.663], ["Y", 0.3469, 0.2363, 0.8969], ["O", 0.0315, 0.8639, 0.7249], ["Y", 0.4841, 0.9031, 0.8634], ["O", 0.6786, 0.8351, 0.6361], ["Y", 0.2852, 0.7693, 0.6806], ["O", 0.8455, 0.6862, 0.9587], ["O", 0.1844, 0.8449, 0.9597], ["O", 0.5484, 0.0074, 0.9612], ["O", 0.5197, 0.4193, 0.9207], ["O", 0.6386, 0.1479, 0.6856], ["O", 0.3927, 0.1198, 0.7491], ["O", 0.8078, 0.8469, 0.8571], ["N", 0.7706, 0.1187, 0.6389], ["O", 0.7464, 0.9353, 0.6848], ["Si", 0.8538, 0.7603, 0.8338], ["O", 0.0453, 0.6938, 0.6896], ["Y", 0.7908, 0.5202, 0.66], ["Y", 0.2649, 0.6047, 0.8133], ["Y", 0.5024, 0.6231, 0.9337], ["O", 0.7725, 0.6624, 0.69], ["O", 0.8477, 0.4055, 0.6919]]}, "structure_after_r2scan": {"lattice_angstrom": [[9.567, 5.524, 0.0], [-9.567, 5.524, 0.0], [0.0, 0.0, 46.758]], "sites_fractional": [["Ga", 0.0015, 0.4998, 0.6027], ["Ga", 0.1666, 0.8339, 0.5993], ["Ga", 0.9947, 0.0013, 0.6016], ["Ga", 0.1663, 0.3311, 0.6029], ["Ga", 0.3353, 0.6719, 0.6043], ["Ga", 0.3344, 0.1692, 0.5984], ["Ga", 0.503, 0.5007, 0.6029], ["Ga", 0.6643, 0.8305, 0.5974], ["Ga", 0.4992, 0.9999, 0.596], ["Ga", 0.6652, 0.3319, 0.5985], ["Ga", 0.8383, 0.6759, 0.5998], ["Ga", 0.8289, 0.1626, 0.6], ["N", 0.1672, 0.6663, 0.5877], ["N", 0.3331, 0.001, 0.5849], ["N", 0.1648, 0.1664, 0.5873], ["N", 0.3325, 0.5009, 0.5893], ["N", 0.4979, 0.8327, 0.5859], ["N", 0.5009, 0.3355, 0.5863], ["N", 0.6671, 0.6652, 0.5859], ["N", 0.8315, 0.9994, 0.5851], ["N", 0.6663, 0.1675, 0.5848], ["N", 0.8341, 0.5019, 0.5877], ["N", 0.0049, 0.8417, 0.5861], ["N", 0.9993, 0.331, 0.5881], ["Ga", 0.1672, 0.6662, 0.5456], ["Ga", 0.3326, 1.0, 0.5437], ["Ga", 0.1655, 0.1667, 0.5452], ["Ga", 0.3332, 0.5003, 0.5464], ["Ga", 0.4989, 0.832, 0.5442], ["Ga", 0.5003, 0.3345, 0.5446], ["Ga", 0.6665, 0.6655, 0.5446], ["Ga", 0.8337, 0.0002, 0.5442], ["Ga", 0.6674, 0.1672, 0.5436], ["Ga", 0.8343, 0.5008, 0.5453], ["Ga", 0.0009, 0.8352, 0.5446], ["Ga", 0.0005, 0.3334, 0.5457], ["N", 0.0, 0.5, 0.5308], ["N", 0.1667, 0.8333, 0.5308], ["N", 0.0, 0.0, 0.5308], ["N", 0.1667, 0.3333, 0.5308], ["N", 0.3333, 0.6667, 0.5308], ["N", 0.3333, 0.1667, 0.5308], ["N", 0.5, 0.5, 0.5308], ["N", 0.6667, 0.8333, 0.5308], ["N", 0.5, 0.0, 0.5308], ["N", 0.6667, 0.3333, 0.5308], ["N", 0.8333, 0.6667, 0.5308], ["N", 0.8333, 0.1667, 0.5308], ["Ga", 0.0, 0.5, 0.489], ["Ga", 0.1667, 0.8333, 0.489], ["Ga", 0.0, 0.0, 0.489], ["Ga", 0.1667, 0.3333, 0.489], ["Ga", 0.3333, 0.6667, 0.489], ["Ga", 0.3333, 0.1667, 0.489], ["Ga", 0.5, 0.5, 0.489], ["Ga", 0.6667, 0.8333, 0.489], ["Ga", 0.5, 0.0, 0.489], ["Ga", 0.6667, 0.3333, 0.489], ["Ga", 0.8333, 0.6667, 0.489], ["Ga", 0.8333, 0.1667, 0.489], ["N", 0.1667, 0.6667, 0.4753], ["N", 0.3333, 1.0, 0.4753], ["N", 0.1667, 0.1667, 0.4753], ["N", 0.3333, 0.5, 0.4753], ["N", 0.5, 0.8333, 0.4753], ["N", 0.5, 0.3333, 0.4753], ["N", 0.6667, 0.6667, 0.4753], ["N", 0.8333, 1.0, 0.4753], ["N", 0.6667, 0.1667, 0.4753], ["N", 0.8333, 0.5, 0.4753], ["N", 0.0, 0.8333, 0.4753], ["N", 1.0, 0.3333, 0.4753], ["Ga", 0.1667, 0.6667, 0.4334], ["Ga", 0.3333, 1.0, 0.4334], ["Ga", 0.1667, 0.1667, 0.4334], ["Ga", 0.3333, 0.5, 0.4334], ["Ga", 0.5, 0.8333, 0.4334], ["Ga", 0.5, 0.3333, 0.4334], ["Ga", 0.6667, 0.6667, 0.4334], ["Ga", 0.8333, 1.0, 0.4334], ["Ga", 0.6667, 0.1667, 0.4334], ["Ga", 0.8333, 0.5, 0.4334], ["Ga", 0.0, 0.8333, 0.4334], ["Ga", 1.0, 0.3333, 0.4334], ["N", 0.0, 0.5, 0.4197], ["N", 0.1667, 0.8333, 0.4197], ["N", 0.0, 0.0, 0.4197], ["N", 0.1667, 0.3333, 0.4197], ["N", 0.3333, 0.6667, 0.4197], ["N", 0.3333, 0.1667, 0.4197], ["N", 0.5, 0.5, 0.4197], ["N", 0.6667, 0.8333, 0.4197], ["N", 0.5, 0.0, 0.4197], ["N", 0.6667, 0.3333, 0.4197], ["N", 0.8333, 0.6667, 0.4197], ["N", 0.8333, 0.1667, 0.4197], ["Ga", 0.0, 0.5, 0.3779], ["Ga", 0.1667, 0.8333, 0.3779], ["Ga", 0.0, 0.0, 0.3779], ["Ga", 0.1667, 0.3333, 0.3779], ["Ga", 0.3333, 0.6667, 0.3779], ["Ga", 0.3333, 0.1667, 0.3779], ["Ga", 0.5, 0.5, 0.3779], ["Ga", 0.6667, 0.8333, 0.3779], ["Ga", 0.5, 0.0, 0.3779], ["Ga", 0.6667, 0.3333, 0.3779], ["Ga", 0.8333, 0.6667, 0.3779], ["Ga", 0.8333, 0.1667, 0.3779], ["N", 0.1667, 0.6667, 0.3642], ["N", 0.3333, 1.0, 0.3642], ["N", 0.1667, 0.1667, 0.3642], ["N", 0.3333, 0.5, 0.3642], ["N", 0.5, 0.8333, 0.3642], ["N", 0.5, 0.3333, 0.3642], ["N", 0.6667, 0.6667, 0.3642], ["N", 0.8333, 1.0, 0.3642], ["N", 0.6667, 0.1667, 0.3642], ["N", 0.8333, 0.5, 0.3642], ["N", 0.0, 0.8333, 0.3642], ["N", 1.0, 0.3333, 0.3642], ["H", 0.3333, 1.0, 0.3424], ["H", 0.1667, 0.1667, 0.3424], ["H", 0.3333, 0.5, 0.3424], ["H", 0.5, 0.8333, 0.3424], ["H", 0.6667, 0.6667, 0.3424], ["H", 0.6667, 0.1667, 0.3424], ["H", 0.8333, 0.5, 0.3424], ["H", 0.0, 0.8333, 0.3424], ["H", 1.0, 0.3333, 0.3424], ["Ga", 0.9947, 0.4943, 0.9943], ["Ga", 0.1681, 0.8331, 0.9995], ["Ga", 0.9873, 0.0186, 0.9981], ["Ga", 0.1662, 0.334, 0.0062], ["Ga", 0.3314, 0.6646, 0.997], ["Ga", 0.3364, 0.165, 0.9982], ["Ga", 0.499, 0.4958, 0.0055], ["Ga", 0.659, 0.8212, 0.0005], ["Ga", 0.5109, 0.9998, 0.9996], ["Ga", 0.6711, 0.3377, 0.0004], ["Ga", 0.8335, 0.6673, 0.9976], ["Ga", 0.8441, 0.1625, 0.9987], ["N", 0.1631, 0.6623, 0.0117], ["N", 0.3388, 0.9991, 0.0126], ["N", 0.1675, 0.1662, 0.013], ["N", 0.332, 0.5019, 0.0146], ["N", 0.4954, 0.8268, 0.0136], ["N", 0.5004, 0.328, 0.0155], ["N", 0.6685, 0.6623, 0.0146], ["N", 0.8192, 0.9896, 0.016], ["N", 0.6768, 0.1714, 0.0121], ["N", 0.838, 0.5042, 0.0128], ["N", 0.0009, 0.8447, 0.0102], ["N", 1.0, 0.3346, 0.014], ["Ga", 0.1657, 0.665, 0.0539], ["Ga", 0.3344, 0.9997, 0.0547], ["Ga", 0.167, 0.1648, 0.0557], ["Ga", 0.3334, 0.5021, 0.0566], ["Ga", 0.4991, 0.8322, 0.0551], ["Ga", 0.5003, 0.3314, 0.0563], ["Ga", 0.6689, 0.6677, 0.0559], ["Ga", 0.8314, 0.9986, 0.0564], ["Ga", 0.6685, 0.1675, 0.0547], ["Ga", 0.8349, 0.5013, 0.0545], ["Ga", 0.9998, 0.8353, 0.0538], ["Ga", 0.998, 0.3343, 0.0558], ["N", 0.0, 0.5, 0.0692], ["N", 0.1667, 0.8333, 0.0692], ["N", 0.0, 0.0, 0.0692], ["N", 0.1667, 0.3333, 0.0692], ["N", 0.3333, 0.6667, 0.0692], ["N", 0.3333, 0.1667, 0.0692], ["N", 0.5, 0.5, 0.0692], ["N", 0.6667, 0.8333, 0.0692], ["N", 0.5, 0.0, 0.0692], ["N", 0.6667, 0.3333, 0.0692], ["N", 0.8333, 0.6667, 0.0692], ["N", 0.8333, 0.1667, 0.0692], ["Ga", 0.0, 0.5, 0.1111], ["Ga", 0.1667, 0.8333, 0.1111], ["Ga", 0.0, 0.0, 0.1111], ["Ga", 0.1667, 0.3333, 0.1111], ["Ga", 0.3333, 0.6667, 0.1111], ["Ga", 0.3333, 0.1667, 0.1111], ["Ga", 0.5, 0.5, 0.1111], ["Ga", 0.6667, 0.8333, 0.1111], ["Ga", 0.5, 0.0, 0.1111], ["Ga", 0.6667, 0.3333, 0.1111], ["Ga", 0.8333, 0.6667, 0.1111], ["Ga", 0.8333, 0.1667, 0.1111], ["N", 0.1667, 0.6667, 0.1248], ["N", 0.3333, 1.0, 0.1248], ["N", 0.1667, 0.1667, 0.1248], ["N", 0.3333, 0.5, 0.1248], ["N", 0.5, 0.8333, 0.1248], ["N", 0.5, 0.3333, 0.1248], ["N", 0.6667, 0.6667, 0.1248], ["N", 0.8333, 1.0, 0.1248], ["N", 0.6667, 0.1667, 0.1248], ["N", 0.8333, 0.5, 0.1248], ["N", 0.0, 0.8333, 0.1248], ["N", 1.0, 0.3333, 0.1248], ["Ga", 0.1667, 0.6667, 0.1666], ["Ga", 0.3333, 1.0, 0.1666], ["Ga", 0.1667, 0.1667, 0.1666], ["Ga", 0.3333, 0.5, 0.1666], ["Ga", 0.5, 0.8333, 0.1666], ["Ga", 0.5, 0.3333, 0.1666], ["Ga", 0.6667, 0.6667, 0.1666], ["Ga", 0.8333, 1.0, 0.1666], ["Ga", 0.6667, 0.1667, 0.1666], ["Ga", 0.8333, 0.5, 0.1666], ["Ga", 0.0, 0.8333, 0.1666], ["Ga", 1.0, 0.3333, 0.1666], ["N", 0.0, 0.5, 0.1803], ["N", 0.1667, 0.8333, 0.1803], ["N", 0.0, 0.0, 0.1803], ["N", 0.1667, 0.3333, 0.1803], ["N", 0.3333, 0.6667, 0.1803], ["N", 0.3333, 0.1667, 0.1803], ["N", 0.5, 0.5, 0.1803], ["N", 0.6667, 0.8333, 0.1803], ["N", 0.5, 0.0, 0.1803], ["N", 0.6667, 0.3333, 0.1803], ["N", 0.8333, 0.6667, 0.1803], ["N", 0.8333, 0.1667, 0.1803], ["Ga", 0.0, 0.5, 0.2222], ["Ga", 0.1667, 0.8333, 0.2222], ["Ga", 0.0, 0.0, 0.2222], ["Ga", 0.1667, 0.3333, 0.2222], ["Ga", 0.3333, 0.6667, 0.2222], ["Ga", 0.3333, 0.1667, 0.2222], ["Ga", 0.5, 0.5, 0.2222], ["Ga", 0.6667, 0.8333, 0.2222], ["Ga", 0.5, 0.0, 0.2222], ["Ga", 0.6667, 0.3333, 0.2222], ["Ga", 0.8333, 0.6667, 0.2222], ["Ga", 0.8333, 0.1667, 0.2222], ["N", 0.1667, 0.6667, 0.2359], ["N", 0.3333, 1.0, 0.2359], ["N", 0.1667, 0.1667, 0.2359], ["N", 0.3333, 0.5, 0.2359], ["N", 0.5, 0.8333, 0.2359], ["N", 0.5, 0.3333, 0.2359], ["N", 0.6667, 0.6667, 0.2359], ["N", 0.8333, 1.0, 0.2359], ["N", 0.6667, 0.1667, 0.2359], ["N", 0.8333, 0.5, 0.2359], ["N", 0.0, 0.8333, 0.2359], ["N", 1.0, 0.3333, 0.2359], ["H", 0.3333, 1.0, 0.2577], ["H", 0.1667, 0.1667, 0.2577], ["H", 0.3333, 0.5, 0.2577], ["H", 0.5, 0.8333, 0.2577], ["H", 0.6667, 0.6667, 0.2577], ["H", 0.6667, 0.1667, 0.2577], ["H", 0.8333, 0.5, 0.2577], ["H", 0.0, 0.8333, 0.2577], ["H", 1.0, 0.3333, 0.2577], ["Si", 0.1272, 0.772, 0.8141], ["O", 0.8753, 0.9269, 0.912], ["Y", 0.6783, 0.8876, 0.7967], ["Y", 0.3256, 0.5196, 0.7363], ["O", 0.5598, 0.9702, 0.7722], ["O", 0.4367, 0.8459, 0.7157], ["Si", 0.7242, 0.2681, 0.7098], ["Si", 0.6697, 0.2036, 0.8917], ["Y", 0.3543, 0.1744, 0.707], ["O", 0.998, 0.4957, 0.6417], ["O", 0.1968, 0.0024, 0.9111], ["O", 0.1171, 0.4829, 0.8997], ["O", 0.365, 0.7052, 0.6427], ["N", 0.0151, 0.7859, 0.8366], ["Y", 0.6567, 0.9548, 0.7247], ["O", 0.686, 0.656, 0.9006], ["Y", 0.9718, 0.8917, 0.7692], ["O", 0.7725, 0.3536, 0.7946], ["O", 0.7897, 0.9149, 0.7538], ["O", 0.4742, 0.4685, 0.9667], ["O", 0.211, 0.8668, 0.6383], ["O", 0.8815, 0.7084, 0.6376], ["O", 0.5273, 0.5073, 0.6412], ["O", 0.6549, 0.372, 0.9613], ["O", 0.7772, 0.1762, 0.9118], ["O", 0.3483, 0.6681, 0.7719], ["Y", 0.6805, 0.3542, 0.8365], ["O", 0.1513, 0.2998, 0.6433], ["Y", 0.9939, 0.2973, 0.9293], ["O", 0.2766, 0.562, 0.6906], ["O", 0.3423, 0.1547, 0.6377], ["Y", 0.0126, 0.8701, 0.9374], ["O", 0.4951, 0.7268, 0.834], ["Y", 0.5413, 0.5685, 0.8579], ["O", 0.8089, 0.7782, 0.8023], ["Y", 0.1602, 0.6488, 0.9316], ["Y", 0.72, 0.9844, 0.9386], ["O", 0.6728, 0.3035, 0.639], ["Si", 0.6506, 0.1544, 0.6509], ["O", 0.7514, 0.3711, 0.8845], ["Y", 0.6056, 0.1848, 0.77], ["O", 0.7343, 0.575, 0.8393], ["O", 0.3028, 0.0715, 0.8572], ["Si", 0.7876, 0.9794, 0.6517], ["N", 0.9318, 0.1195, 0.9653], ["Si", 0.3713, 0.2024, 0.8348], ["O", 0.3817, 0.5528, 0.8906], ["O", 0.3419, 0.9972, 0.683], ["O", 0.8872, 0.593, 0.743], ["Si", 0.3364, 0.016, 0.6492], ["N", 0.9845, 0.4642, 0.9543], ["O", 0.5263, 0.6194, 0.7144], ["Si", 0.0146, 0.7027, 0.7221], ["Si", 0.4985, 0.3445, 0.9522], ["Si", 0.7552, 0.82, 0.8908], ["N", 0.4706, 0.3446, 0.8553], ["Y", 0.3368, 0.8544, 0.7568], ["O", 0.0764, 0.4078, 0.7309], ["Y", 0.7902, 0.5227, 0.9231], ["O", 0.6439, 0.791, 0.9612], ["O", 0.0019, 0.7069, 0.9092], ["N", 0.3661, 0.1833, 0.9583], ["O", 0.2459, 0.2086, 0.8182], ["O", 0.0729, 0.1127, 0.7739], ["Si", 0.2178, 0.4359, 0.8833], ["Y", 0.0608, 0.4135, 0.679], ["Y", 0.3164, 0.2314, 0.7728], ["O", 0.6244, 0.8513, 0.8955], ["O", 0.6105, 0.3216, 0.7182], ["Y", 0.047, 0.2126, 0.8161], ["O", 0.105, 0.3878, 0.7896], ["Y", 0.6556, 0.544, 0.732], ["O", 0.1559, 0.7061, 0.7319], ["O", 0.2642, 0.797, 0.8349], ["O", 0.1941, 0.4199, 0.849], ["Y", 0.0129, 0.1958, 0.7356], ["O", 0.0782, 0.6161, 0.8015], ["N", 0.9551, 0.015, 0.6421], ["O", 0.6252, 0.115, 0.8618], ["O", 0.3308, 0.6429, 0.9573], ["O", 0.1544, 0.0857, 0.6801], ["N", 0.7676, 0.1971, 0.7369], ["Y", 0.9378, 0.8392, 0.6768], ["O", 0.5227, 0.1582, 0.908], ["Y", 0.3776, 0.9987, 0.9369], ["O", 0.1663, 0.8735, 0.7862], ["Y", 0.1621, 0.8599, 0.8751], ["O", 0.0007, 0.1958, 0.6876], ["Y", 0.9662, 0.4559, 0.7671], ["O", 0.4927, 0.0315, 0.6377], ["O", 0.4734, 0.4427, 0.7619], ["Y", 0.5082, 0.6486, 0.6684], ["O", 0.8313, 0.0671, 0.8153], ["O", 0.4756, 0.2007, 0.8094], ["O", 0.2458, 0.2704, 0.7297], ["O", 0.3258, 0.8327, 0.8992], ["O", 0.1797, 0.2904, 0.9002], ["Si", 0.0782, 0.1545, 0.6625], ["Y", 0.3457, 0.2213, 0.8961], ["O", 0.0148, 0.8516, 0.7247], ["Y", 0.4768, 0.8786, 0.8636], ["O", 0.6704, 0.832, 0.637], ["Y", 0.272, 0.7573, 0.6828], ["O", 0.8434, 0.6783, 0.9583], ["O", 0.1798, 0.8345, 0.9596], ["O", 0.548, 0.9991, 0.9609], ["O", 0.5211, 0.407, 0.9198], ["O", 0.6351, 0.1419, 0.6854], ["O", 0.3832, 0.0993, 0.7485], ["O", 0.7963, 0.8202, 0.8572], ["N", 0.772, 0.1172, 0.6395], ["O", 0.7638, 0.9297, 0.6852], ["Si", 0.8477, 0.739, 0.8333], ["O", 0.0252, 0.6855, 0.6871], ["Y", 0.8153, 0.5186, 0.6613], ["Y", 0.2599, 0.5879, 0.8129], ["Y", 0.4979, 0.6178, 0.9332], ["O", 0.7598, 0.6373, 0.6908], ["O", 0.8538, 0.3906, 0.6927]]}, "definitions": "The barrier for holes is the channel's valence edge less the insulator's, and that for electrons is the insulator's conduction edge less the channel's. By our own rule, the glass's valence edge passes over one filled level for every 20 anions, which in oxides usually puts it 0.2 to 0.7 eV under the highest, and with nitrogen can put it further. Its conduction edge passes over up to as many empty levels that are spread over fewer than ten atoms.", "run_times": ["r²SCAN and HSE06 on the channel's crystal (4 atoms): 11 s on 16 vCPUs (Intel Xeon).", "melt, quench and vibrations of the glass with PET-MAD, 6 runs (103 atoms): 1,673 to 2,345 s each on 4 vCPUs (AMD EPYC).", "r²SCAN relaxation of the glass in the DFT code, 6 runs (103 atoms): 147 to 451 s each on 16 vCPUs (AMD EPYC, Intel Xeon).", "levels of the glass in the DFT code, once with HSE06 and twice with dielectric-dependent PBE0, 6 runs (103 atoms): 207 to 325 s each on 16 vCPUs (AMD EPYC, Intel Xeon).", "melt and quench of the insulator on the channel with PET-MAD, 10 runs (287 atoms): 1,504 to 4,053 s each on 16 vCPUs (AMD EPYC).", "r²SCAN relaxation of the stack in the DFT code, 10 runs (377 atoms): 368 to 850 s each on 16 vCPUs (AMD EPYC, Intel Xeon)."]}